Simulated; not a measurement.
{"formula": "USnS4", "space_group": "C2/m", "property": "band gap", "method": {"name": "HSE06, without phonons or spin–orbit coupling, but for the values that name the coupling", "program": "dft", "known_error": "In our three tests on gaps that end in an empty f level, HSE06 without spin–orbit coupling lay 0 to 1.1 eV above the measured optical gap."}, "notes": ["The change that spin–orbit coupling makes to the gap is from HSE06 made self-consistent with it.", "Coordinates of k are in the reciprocal axes of the conventional cell."], "structure": {"cell": {"a": 13.226, "b": 3.996, "c": 6.954, "beta": 121.94}, "sites": [["U", "2a", 0, 0, 0], ["Sn", "2d", 0, 0.5, 0.5], ["S", "4i", 0.1209, 0, 0.8243], ["S", "4i", 0.3781, 0, 0.7325]], "relaxed_in": "r²SCAN+rVV10", "starting_structure": "a calculated one from the Alexandria database"}, "values": {"band_gap_eV": 0.83, "gap_type": "indirect", "valence_top_at": "zone-boundary point k = (0, 0, 0.5)", "conduction_bottom_at": "zone-boundary point k = (0.5, 0.5, 0)", "least_direct_gap_eV": 1.05, "least_direct_gap_at": "zone-boundary point k = (0.5, 0.5, 0)", "band_gap_with_spin_orbit_eV": 0.56, "least_direct_gap_with_spin_orbit_eV": 0.78}, "ground_state": {"method": "r²SCAN+rVV10", "program": "dft", "energy_above_hull_meV_per_atom": 216, "band_gap_eV": 0.24, "band_gap_with_spin_orbit_eV": 0.0, "magnetic_order": "none"}, "notes_on_the_results": {"notes": ["The remaining notes are on the crystal's structure and ground state.", "Spin–orbit coupling takes the ground state's density of states at the Fermi level from 0.00 to 0.36 per eV per atom."]}, "run_times": {"this_property": ["HSE06 single point with band energies, 2 runs (6 atoms): 80 s (72 k-points, bands at 5 k-points) and 83 s (108 k-points, bands at 6 k-points) on 16 vCPUs (Intel Xeon).", "HSE06 single point, 2 runs (6 atoms): 18 s (72 k-points) and 54 s (108 k-points) on 16 vCPUs.", "HSE06+SOC single point with band energies, 4 runs (6 atoms, 72 k-points): from 4.2 min (bands at 2 k-points) to 12 min (bands at 15 k-points) on 16 vCPUs (Intel Xeon), summing to 37 min.", "Together these used 11 vCPU-hours."]}}